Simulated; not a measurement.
{"formula": "MgO", "space_group": "P6_3/mmc", "property": "Seebeck coefficient against doping and temperature", "of": {"carriers": "holes"}, "method": {"name": "Boltzmann equation at a constant relaxation time, on HSE06's bands with spin–orbit coupling, as our own script fitted them to its levels and r²SCAN's", "program": "The DFT code and BoltzTraP2 26.3.1", "known_error": "In our only tests with gaps over 1 eV in r²SCAN, on three oxides and TiCoSb, whose gaps reach 2.2 eV, it fell short of all 14 measured coefficients, typically by a third."}, "notes": ["BoltzTraP2 interpolated the bands from 113 k-points that symmetry leaves distinct, and misses further points near the edges by about 1 meV.", "Each mass is that of one parabolic band with as many holes and the same conductivity or Seebeck coefficient.", "The values without an axis are for grains of all orientations side by side.", "While one sign of carrier conducts, the coefficient depends on how the relaxation time changes with energy, and not on its length. The second set of values has scattering in proportion to the density of states, which in doped crystals missed measurements by more, nearly always falling short, and sometimes had the wrong sign.", "Doping only moves the Fermi level in the static crystal's bands, which is crude at 10²¹ per cm³. Phonon drag and polarons are left out, and whether the crystal can be so doped or so heated isn't calculated.", "The remaining notes are on the crystal's structure and ground state.", "The gap in r²SCAN is typically 20 to 30% too narrow, by our tests."], "caution": "Some of these results are doubtful; see the notes after them.", "values": {"net_doping_per_cm3": [1e+18, 1e+19, 1e+20, 1e+21], "seebeck_coefficient_microvolt_per_K": {"300 K": [514, 318, 141, 44], "600 K": [616, 419, 230, 109], "900 K": [710, 512, 322, 184]}, "seebeck_coefficient_with_scattering_by_density_of_states_microvolt_per_K": {"300 K": [456, 262, 93, 5], "600 K": [547, 350, 161, 20], "900 K": [609, 411, 218, 54]}, "seebeck_coefficient_by_axis_microvolt_per_K": {"a": {"300 K": [521, 325, 149, 57], "600 K": [632, 435, 248, 124], "900 K": [728, 531, 339, 192]}, "c": {"300 K": [510, 314, 136, 34], "600 K": [606, 409, 220, 96], "900 K": [697, 500, 310, 177]}}, "conductivity_over_relaxation_time_1e18_per_ohm_m_s": {"300 K": [0.027, 0.27, 2.5, 17], "600 K": [0.023, 0.23, 2.2, 16], "900 K": [0.019, 0.19, 1.8, 14]}, "conductivity_over_relaxation_time_by_axis_1e18_per_ohm_m_s": {"a": {"300 K": [0.014, 0.14, 1.3, 12], "600 K": [0.013, 0.13, 1.3, 11], "900 K": [0.011, 0.11, 1.1, 9.7]}, "c": {"300 K": [0.055, 0.54, 5.0, 29], "600 K": [0.044, 0.44, 4.1, 27], "900 K": [0.033, 0.33, 3.2, 24]}}, "fermi_level_below_the_valence_band_top_eV": {"300 K": [-0.09, -0.03, 0.05, 0.24], "600 K": [-0.24, -0.12, 0.01, 0.21], "900 K": [-0.43, -0.25, -0.06, 0.16]}, "conductivity_mass_in_electron_masses": {"300 K": [1.0, 1.0, 1.1, 1.6], "600 K": [1.2, 1.2, 1.3, 1.7], "900 K": [1.5, 1.5, 1.6, 1.9]}, "seebeck_mass_in_electron_masses": {"300 K": [1.2, 1.2, 1.2, 1.5], "600 K": [1.3, 1.3, 1.3, 2.0], "900 K": [1.8, 1.8, 1.9, 2.8]}, "highest_power_factor_over_relaxation_time_1e10_W_per_m_K2_s": {"300 K": 5.0, "600 K": 19, "900 K": 49}, "doping_at_that_power_factor_per_cm3": {"300 K": 1e+20, "600 K": 1e+21, "900 K": 1e+21}, "seebeck_coefficient_at_that_power_factor_microvolt_per_K": {"300 K": 138, "600 K": 109, "900 K": 184}, "gap_of_these_bands_eV": 5.04}, "structure": {"cell": {"a": 3.484, "c": 4.186}, "sites": [["Mg", "2c", "1/3", "2/3", 0.25], ["O", "2d", "1/3", "2/3", 0.75]], "relaxed_in": "r²SCAN", "starting_structure": "a calculated one from the Open Quantum Materials Database"}, "ground_state": {"method": "r²SCAN", "program": "dft", "energy_above_hull_meV_per_atom": 62, "magnetic_order": "none"}, "notes_on_the_results": {"notes": ["The bands are r²SCAN's, corrected by a fit to HSE06's own levels at 66 k-points. Near the edges the fit misses a point that is left out of it by about 1 meV, on average.", "The bands have a gap of 5.04 eV, against a gap of 4.09 eV in r²SCAN with spin–orbit coupling.", "Within 0.3 eV of their top, the valence bands have maxima at Γ (one valley).", "The highest power factor is sought among the dopings of 10¹⁷ to 10²¹ per cm³ that give the coefficient the carriers' own sign, and leave the Fermi level within 0.5 eV of the gap. At 600 and 900 K it is still rising at one of those limits.", "The remaining notes are on the crystal's structure and ground state.", "The crystal lies 62 meV per atom above another structure of this formula, a measured one (COD 9006768) in space group Fm-3m."]}, "run_times": {"this_property": ["r²SCAN+SOC single point with band energies, 4 runs (4 atoms, 294 k-points): from 6 s (bands at 44 k-points) to 10 s (bands at 80 k-points) on 4 vCPUs (Intel Xeon), summing to 30 s.", "Gaussian-process model of a hybrid's correction to the bands, 3 runs: 2 s each on 4 vCPUs (Intel Xeon), summing to 6 s.", "HSE06+SOC single point with band energies, 2 runs (4 atoms, 135 k-points, light settings): 18 s (bands at 20 k-points) and 24 s (bands at 28 k-points) on 16 vCPUs (Intel Xeon).", "BoltzTraP2, band interpolation and Boltzmann transport (4 atoms, 4 bands, 113 irreducible k-points): 11 s on 4 vCPUs (Intel Xeon).", "BoltzTraP2, band interpolation and search for valleys (4 atoms, 4 bands, 113 irreducible k-points): 5 s on 4 vCPUs (Intel Xeon).", "Together these used 15 vCPU-minutes."]}}